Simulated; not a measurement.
{"formula": "Ca2MnPt2", "space_group": "Immm", "property": "plasma frequency and Fermi velocity", "method": {"name": "r²SCAN", "program": "The DFT code and BoltzTraP2 26.3.1", "known_error": "In our tests on 28 metals, its plasma frequencies missed the measured ones by 13% in the median and were mostly too high, most of all in the magnets Fe and FeSn, at 1.7 and 2.6 times the measured."}, "notes": ["BoltzTraP2 interpolated the bands from 12324 irreducible k-points. The sums over the Fermi surface are at 300 K, without spin–orbit coupling, averaged over magnetic domains. The plasma frequency is Drude's, unscreened. All electrons are taken to have one mean free path λ, which isn't calculated. Correlations that make electrons heavier are left out.", "These are the figures of the magnetic order that is given, and can change much with that order.", "The remaining notes are on the crystal's structure and ground state.", "r²SCAN can give a metal moments that are too large, or that the real one lacks, and can choose the wrong order."], "caution": "The crystal's structure or ground state is in some doubt; see the notes after the results.", "structure": {"cell": {"a": 4.281, "b": 5.681, "c": 8.827}, "sites": [["Ca", "4i", 0, 0, 0.2997], ["Mn", "2b", 0, 0.5, 0.5], ["Pt", "4g", 0, 0.2622, 0]], "relaxed_in": "r²SCAN", "starting_structure": "a calculated one, made by putting other elements into a structure from the Materials Project or the Crystallography Open Database and relaxing it with the learned potential PET-OMat"}, "values": {"plasma_frequency_eV": 3.21, "rms_fermi_velocity_1e5_m_per_s": 4.21, "resistivity_times_mean_free_path_1e-16_ohm_m2": 22.4, "lowest_plasma_frequency_eV": 2.77, "highest_plasma_frequency_eV": 3.95, "resistivity_times_mean_free_path_along_best_axis_1e-16_ohm_m2": 17.2, "resistivity_times_mean_free_path_along_worst_axis_1e-16_ohm_m2": 26.5}, "ground_state": {"method": "r²SCAN", "program": "dft", "energy_above_hull_meV_per_atom": 0, "magnetic_order": "antiferromagnetic"}, "notes_on_the_results": {"notes": ["The plasma frequency is 3.95 eV along b, 2.78 along a and 2.77 along c, with a root mean square of 3.21. On their own k-mesh, these sums have 0.48 states per eV and atom at the Fermi level.", "The resistivity times λ is 17.2 × 10⁻¹⁶ Ω m² along b, 26.3 along a and 26.5 along c, with a harmonic mean of 22.4.", "The remaining notes are on the crystal's structure and ground state.", "In its magnetic order, a distortion shifts atoms by up to 0.01 Å, which is averaged out in the structure that is given."]}, "run_times": {"this_property": ["r²SCAN single point with band energies, 71 runs (20 atoms, 256 k-points, spin-polarised): from 99 s (bands at 98 k-points) to 4.0 min (bands at 320 k-points) on 16 vCPUs, summing to 3.0 h.", "BoltzTraP2, band interpolation and Boltzmann transport, 4 runs (20 atoms, 18 bands): from 3 s (98 irreducible k-points) to 21 s (2,025 irreducible k-points) on 4 vCPUs (AMD EPYC), summing to 36 s.", "BoltzTraP2, band interpolation and Boltzmann transport, 2 runs (20 atoms, 18 bands): 2.2 min (5,612 irreducible k-points) and 8.1 min (12,324 irreducible k-points) on 32 vCPUs (AMD EPYC).", "Together these used 54 vCPU-hours."]}}